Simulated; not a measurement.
{"formula": "Ca4As2S", "space_group": "I-42d", "property": "large polarons", "method": {"name": "r²SCAN, by Fröhlich's model and Feynman's solution of it, from the band masses, the Born charges and the vibrations at Γ", "program": "dft", "known_error": "In our tests on six simple semiconductors and halides, the electrons' coupling lay within 20% of the value that follows from measurements in five (listed by Devreese, arXiv:cond-mat/0004497) and was half of it in CuCl (whose measured phonon we took from memory), and holes, edges of d or f bands and compounds of Pb, Bi or Po weren't tested."}, "notes": ["Spin–orbit coupling is left out. Where an edge is made of the levels of As, other than s levels, it can change that carrier's mass severalfold, and the other values change with the mass.", "Masses are in electron masses, at the polar phonons' energy from each band edge, and α is the Fröhlich coupling. The model leaves out short-range forces, which can trap a carrier whatever its α.", "Here k is in the reciprocal vectors of the cell that is given.", "The remaining notes are on the crystal's structure and ground state.", "The gap in r²SCAN is typically 20 to 30% too narrow, by our tests."], "caution": "Some of these results are doubtful; see the notes after them.", "structure": {"cell": {"a": 8.803, "c": 8.877}, "sites": [["Ca", "16e", 0.0694, 0.1849, 0.3102], ["As", "8d", 0.3679, 0.25, 0.125], ["S", "4a", 0, 0, 0]], "relaxed_in": "r²SCAN", "starting_structure": "a calculated one from the Alexandria database"}, "values": {"electron_frohlich_coupling": null, "electron_polaron_binding_meV": null, "electron_polaron_mass_m_e": null, "hole_frohlich_coupling": 1.4, "hole_polaron_binding_meV": 41, "hole_polaron_mass_m_e": 0.73, "mean_longitudinal_polar_phonon_meV": 29}, "ground_state": {"method": "r²SCAN", "program": "dft", "energy_above_hull_meV_per_atom": 17, "magnetic_order": "none"}, "notes_on_the_results": {"notes": ["ε∞ is 7.20 and ε₀ is 19.4, and 1/ε∞ − 1/ε₀, as a mean over directions, is 0.0869. The longitudinal polar modes that screen most lie between 16 and 35 meV.", "Electrons, at Γ: the conductivity mass is 0.72, and α uses ⟨√m⟩² = 1.1. Summed over the polar modes, α is 1.97, and with a mean phonon of 30 meV the length √(ħ/2mω) is 10.7 Å. The polaron is bound by 60.0 meV, and its mass is 1.5. With the band's anisotropy, the coupling is taken to add to the polaron's mass as α = 3.38 would in a round band. By direction and band, the masses run from about 0.24 to 3.5 or more, so one mass stands for them only roughly. None of these numbers for the electrons counts as a value, since in r²SCAN another valley at a point near k = (0.74, 0.26, 0.15), or a flat stretch of the band, lies within 0.05 eV of their edge, and the model leaves that out.", "Holes, at Γ: the conductivity mass is 0.55, and α uses ⟨√m⟩² = 0.54, over 2 bands. Summed over the polar modes, α is 1.40, and with a mean phonon of 29 meV the length √(ħ/2mω) is 15.6 Å. The polaron is bound by 41.4 meV, and its mass is 0.73. By direction and band, the masses run from about 0.19 to 1.3 or more, so one mass stands for them only roughly."]}, "run_times": {"this_property": ["r²SCAN DFPT Γ-point phonons, permittivity and Born charges with their ground state (14 atoms, 45 k-points, further k-points of its own for the field's response): 41 s on 16 vCPUs (AMD EPYC).", "r²SCAN single point with band energies (14 atoms, 3×3×3 k-mesh, bands at 49 k-points): 14 s on 16 vCPUs (AMD EPYC).", "r²SCAN single point with band energies, 3 runs (14 atoms, 3×3×3 k-mesh, bands at 11 k-points): 11 to 12 s each on 4 vCPUs (AMD EPYC), summing to 35 s.", "Together these used 17 vCPU-minutes."]}}